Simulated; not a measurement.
{"formula": "EuTe", "space_group": "Fm-3m", "property": "the optical frequencies, with the atoms that move in each", "method": {"name": "lattice dynamics at Γ, starting from the crystal as relaxed in r²SCANh", "program": "our DFT code", "run_in": "r²SCANh", "as_run": ["Our DFT code calculated the vibrations at Γ from displacements in r²SCANh, for the relaxed crystal, in its magnetic order and averaged over that order's domains. The force constants come from a coarser k-mesh than usual, on which soft polar vibrations come out too soft."], "in_general": "The harmonic frequencies at the zone centre of the primitive cell are calculated in the ground state's own method and magnetic order, for a metal or an insulator. They leave out the longitudinal shift, anharmonicity and the rest of the zone, so they can't show that a crystal is stable. Against 15 or more crystals' measurements, r²SCAN's and HSE06's highest frequency was typically 2 or 3% off, more if soft. Our DFT code gives the force constants, or VASP the forces on displaced atoms, from which our own scripts take them. The scripts impose the crystal's symmetry and the acoustic sum rule, and find the modes."}, "notes": ["Our DFT code calculated the vibrations at Γ from displacements in r²SCANh, for the relaxed crystal, in its magnetic order and averaged over that order's domains. The force constants come from a coarser k-mesh than usual, on which soft polar vibrations come out too soft."], "structure": {"cell": {"a": 6.611}, "sites": [["Eu", "4a", 0, 0, 0], ["Te", "4b", 0.5, 0.5, 0.5]], "relaxed_in": "r²SCANh", "starting_structure": "a measured one from the Crystallography Open Database"}, "values": {"lowest_optical_vibration_at_Γ_in_cm⁻¹": 105, "highest_vibration_at_Γ_without_the_longitudinal_shift_in_cm⁻¹": 105}, "notes_on_the_results": {"notes": ["Optical vibrations at Γ in cm⁻¹: 105 (×3). Its kinetic energy is 54% Te and 46% Eu.", "Each element's frequency in cm⁻¹, if one of its atoms moved in every primitive cell, all in step, with the other atoms held, as a root mean square over sites and directions: Eu 71 and Te 77. The root mean square of all the frequencies at Γ, with the three acoustic ones as zero, is 74 cm⁻¹."]}, "run_times": {"this_calculation": ["Our DFT code, r²SCANh finite-difference Γ-point phonons with their ground state (4 atoms, 108 k-points, spin-polarised): 6.4 min on 32 vCPUs (Intel Xeon)."]}}